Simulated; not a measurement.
{"formula": "ZrIrSn", "space_group": "P-62c", "property": "relaxed structure and ground state", "method": {"name": "vdW-DF2", "program": "VASP 6.6.1", "in_general": "The crystal is relaxed with density functional theory in VASP, a plane-wave PAW code, using vdW-DF2, a nonlocal van der Waals functional, with spin. DFT starts from a learned potential's guess (PET-MAD or PET-OMat) where that lies near the starting structure, and from the starting structure too where the guess goes far. A few collinear magnetic orders are tried wherever a moment survives, and the relaxation keeps the starting symmetry unless such an order lowers it. All this is at 0 K, for perfectly ordered crystals, without zero-point energy, spin–orbit coupling or a Hubbard U. VASP gives the energies, forces and stresses, and our own optimiser moves the atoms and the cell, with the stress corrected for the finite cutoff."}, "structure": {"cell": {"a": 7.564, "c": 7.621}, "sites": [["Zr", "6h", 0.0181, 0.4023, 0.25], ["Ir", "2b", 0, 0, 0.25], ["Ir", "4f", "1/3", "2/3", 0.5373], ["Sn", "6g", 0.7282, 0, 0]], "relaxed_in": "vdW-DF2", "starting_structure": "a calculated one from the Materials Project", "before_relaxation": {"space_group": "P-62c", "cell": {"a": 7.352, "c": 7.406}, "sites": [["Zr", "6h", 0.0189, 0.4045, 0.25], ["Ir", "2b", 0, 0, 0.25], ["Ir", "4f", "1/3", "2/3", 0.5385], ["Sn", "6g", 0.7296, 0, 0]]}}, "values": {"volume_Å3_per_atom": 20.98, "density_g_per_cm3": 10.61, "formation_energy_eV_per_atom": -0.595, "band_gap_eV": 0.0, "magnetic_order": "none"}, "notes_on_the_results": {"notes": ["Relaxed ZrIrSn: space group P-62c, 18 atoms in the primitive cell, 20.98 Å³ per atom, 10.61 g/cm³", "Neighbours: Zr has 5 Ir (2 at 2.93, 1 at 2.98 and 2 at 3.12 Å) and 6 Sn (2 at 3.17, 2 at 3.19 and 2 at 3.32 Å). Ir1 has 6 Sn at 2.80 Å and 3 Zr at 2.98 Å. Ir2 has 3 Sn at 2.80 Å, 6 Zr (3 at 2.93 and 3 at 3.12 Å) and 1 Ir at 3.24 Å. Sn has 4 Ir at 2.80 Å and 6 Zr (2 at 3.17, 2 at 3.19 and 2 at 3.32 Å). The shortest Sn–Sn distance is 3.56 Å and Zr–Zr 3.82 Å.", "Formation energy: −0.595 eV per atom, from hcp Zr (space group P6_3/mmc), fcc Ir (space group Fm-3m) and grey Sn (space group Fd-3m).", "Magnetism: no moments. No lower state came from starting with parallel spins.", "Band gap (vdW-DF2): none, so it is a metal. The density of states at the Fermi level, averaged over about 0.1 eV, is 0.51 per eV per atom."]}, "run_times": {"this_calculation": ["The learned potential PET-MAD, first guess at the structure, which DFT may not use (18 atoms): 11 s on 4 vCPUs (AMD EPYC).", "VASP, vdW-DF2 single point, 4 runs (18 atoms): from 1.8 min (5×5×5 k-mesh, light settings) to 3.9 min (162 k-points) on 32 vCPUs, summing to 12 min.", "The learned potential PET-OMat, finite-difference Hessian to precondition DFT's relaxation (18 atoms): 11 s on 4 vCPUs (AMD EPYC).", "VASP, vdW-DF2 relaxation (18 atoms, 4×4×4 k-mesh, 4 steps): 6.3 min on 32 vCPUs (AMD EPYC).", "VASP, vdW-DF2 single point with band energies (18 atoms, 135 k-points, bands at 56 k-points): 12 min on 32 vCPUs (AMD EPYC).", "Together these used 16 vCPU-hours."]}}